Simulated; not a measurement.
{"formula": "Ni(BF4)2", "space_group": "C2/c", "property": "electric field gradients and quadrupole couplings", "method": {"name": "r²SCAN+U+rVV10 (U = 2.4 eV on Ni)", "program": "our DFT code", "known_error": "In our tests on 74 crystals, none a known magnet or with a U, 83 quadrupole couplings lay typically 10% from the measured ones, but small ones can be far off, and in four salts with nearly degenerate d orbitals Fe's Mössbauer splittings were mostly 1.6 to 3 times too large."}, "notes": ["The gradients are for atoms at rest. Vzz is the tensor's principal value of largest size. A coupling is the size of eQVzz/h, for the isotope's tabulated quadrupole moment Q (Stone, IAEA, INDC(NDS)-0833, 2021). A site's number counts its element's sites in the structure's order.", "The gradient at Ni is less sure than the known error says. In our repeats of gradients over 0.3 × 10²¹ V/m² that passed our other checks, our DFT code's and VASP's sizes differed by over a quarter at 17 of 48 sites of Ni and 12 of 44 of Ir, against 4% of all others.", "The gradients are those of the magnetic state, whose order, uneven filling of the orbitals or slight distortion can give a site a gradient or an asymmetry that the structure's symmetry forbids. Where it makes a site's atoms differ, the largest is given. An NQR line leaves out the hyperfine field of that order, which would split it.", "The remaining notes are on the crystal's structure and ground state.", "In our tests on five chlorides and bromides, the gap in r²SCAN with a U was up to 1.5 eV too narrow. We have tested no fluoride, whose gap may be several eV too narrow.", "r²SCAN+U+rVV10 can choose the wrong magnetic order, or give one to a crystal that really has none."], "caution": "The crystal's structure or ground state is in some doubt; see the notes after the results.", "structure": {"cell": {"a": 11.914, "b": 6.277, "c": 8.919, "beta": 130.27}, "sites": [["Ni", "4e", 0, 0.0021, 0.25], ["B", "8f", 0.0944, 0.2526, 0.543], ["F", "8f", 0.051, 0.2352, 0.1449], ["F", "8f", 0.0852, 0.2235, 0.6928], ["F", "8f", 0.1658, 0.0712, 0.5392], ["F", "8f", 0.1591, 0.4375, 0.5639]], "relaxed_in": "r²SCAN+U+rVV10 (U = 2.4 eV on Ni)", "starting_structure": "a calculated one from the Alexandria database"}, "values": {"sites": {"Ni": {"Vzz_1e21_V_per_m2": 1.2, "asymmetry": 0.43, "isotope": "61Ni", "quadrupole_coupling_size_MHz": 4.69, "highest_NQR_line_MHz": 2.42}, "B": {"Vzz_1e21_V_per_m2": -0.84, "asymmetry": 0.11, "Vzz_axis": "towards a neighbouring F", "isotope": "11B", "quadrupole_coupling_size_MHz": 0.826, "highest_NQR_line_MHz": 0.414}, "F1": {"Vzz_1e21_V_per_m2": 12.7, "asymmetry": 0.64}, "F2": {"Vzz_1e21_V_per_m2": 16.3, "asymmetry": 0.25}, "F3": {"Vzz_1e21_V_per_m2": 13.0, "asymmetry": 0.63}, "F4": {"Vzz_1e21_V_per_m2": 15.0, "asymmetry": 0.08}}}, "ground_state": {"method": "r²SCAN+U+rVV10", "program": "our DFT code", "energy_above_hull_meV_per_atom": 18, "magnetic_order": "ferromagnetic", "kind_of_order_is_decided_in_this_method": false}, "notes_on_the_results": {"notes": ["Among the atoms of B, Vzz lies along 2 different directions.", "By Löwdin's projections, B's p orbital along the axis of Vzz holds 0.53 electrons, and the two across it 0.50 each on average. These counts move charge from anions to cations, so they compare only between sites with like neighbours, and to about 0.03 electron. In our tests an imbalance of under 0.2 electron followed the gradient poorly.", "The remaining notes are on the crystal's structure and ground state.", "The magnetic order is undecided, since the lowest states are too close to rank with confidence.", "The gap depends on the order: in r²SCAN+U+rVV10 and on the same k-points, another state, with opposed spins and no net moment, has a gap that is 0.08 eV wider."]}, "run_times": {"this_property": ["Our DFT code, r²SCAN+U+rVV10 single point with electric field gradients (22 atoms, 160 k-points, spin-polarised): 35 s on 16 vCPUs (AMD EPYC).", "Our DFT code, r²SCAN+U+rVV10 single point (22 atoms, 160 k-points, spin-polarised): 44 s on 16 vCPUs (AMD EPYC).", "Together these used 21 vCPU-minutes."]}}